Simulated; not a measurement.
{"property": "adsorption energy", "adsorbate": "MeOH", "adsorbate_name": "methanol", "adsorbate_formula": "CH4O", "surface": "bare anatase TiO₂(101)", "series": ["Adsorption of water and the alcohols, ROH, on bare anatase TiO₂(101), changing the group R", "Adsorption of MeOH on bare oxides, changing the oxide", "Adsorption of MeOH on bare TiO₂ and SrTiO₃, changing the form and face"], "definition": "The energy of the slab with one adsorbate, less those of the relaxed clean slab and the free adsorbate, so that a negative one means binding. It has no zero-point, thermal or spin–orbit term.", "method": "Plane-wave PAW DFT, with a dipole correction and Gaussian smearing of 0.01 eV, extrapolated to none. r²SCAN+rVV10 relaxed the slabs at a cutoff of 570 eV with the Γ point. rev-vdW-DF2, RPBE-D3, HSE06-D3 and ωB97M-V are self-consistent single points on those structures, at 510 eV (570 for ωB97M-V). D3 is the dftd3 library's, with zero damping for RPBE and Becke–Johnson damping for HSE06. The free adsorbate is in a box, at Γ. The DFT code's cutoffs are the middle of a smooth edge, and its single points have its search for lower electronic states. The slab's runs have no spin, and that with the adsorbate was tested for a magnetic state.", "slab": "The slab was cut from the bulk crystal, with 4 corrugated layers, of which the lowest is held. Its back is bare and relaxed. Its cell has 96 O and 48 Ti, and one adsorbate on one side, which is 0.86 per nm².", "search": "The learned potential PET-MAD with D3 proposed poses from 80 starts and 48 further moves. DFT took a few steps in 10 trials, and went on to relax 3. The search was for the whole molecule, and didn't look for its reactions, whose products may lie much lower. Starts were put in contact, so a barrier may lie between the gas and a structure here.", "known_errors": "Against 25 measured energies of small molecules on bare MgO, TiO₂ and ZnO, r²SCAN+rVV10 passed our check. It missed them by 0.12 eV on average (20% of their mean), always binding too strongly, and changes between like cases by 0.08 eV (23%). The other methods' errors in the energies were 9% in rev-vdW-DF2, 17% in RPBE-D3, 24% in HSE06-D3 and 19% in ωB97M-V. In 76 adsorptions of molecules on silicon and, less often, its oxide and nitride, mostly weak ones, the mean differences from our values corrected to CCSD(T) were 8% (0.05 eV) for r²SCAN+rVV10, 10% for rev-vdW-DF2, 12% for ωB97M-V, 15% for RPBE-D3 and 17% for HSE06-D3. In 70 random cases, two searches that were at least as thorough as this one differed by over 0.05 eV in five (by up to 1.2 eV, or about 50%), and in a sixth only one of them found a minimum with the molecule whole. So a lower structure is missed in a few per cent or more. In 25 cases, 1.3 to 2 times the area moved the energy by 0.02 eV on average (1%), and 0.19 at most. In 27 cases on nine crystalline faces, a slab half as thick again moved it by 0.01 eV on average (1%) and 0.08 at most, but on rutile TiO₂(110) the thickness moved it by up to 0.3 eV (12%).", "adsorption_energy_eV": {"r²SCAN+rVV10": -1.18, "rev-vdW-DF2": -1.02, "RPBE-D3": -0.94, "HSE06-D3": -1.1, "ωB97M-V": -1.17}, "agreement": "The 5 functionals agree on the sign. They span 0.24 eV, or 20% of r²SCAN+rVV10's value.", "log10_of_the_desorption_rate_per_s": {"about": "Only an estimate, which takes the binding energy for the barrier. Its prefactor of 1e15 per second is assumed, and could be off by two or three powers of ten. Each 0.1 eV of error in the energy is about another, and r²SCAN+rVV10 mostly binds too strongly, so the true rate is probably higher, and may lie outside the range. A reaction may come first.", "150 °C": {"r²SCAN+rVV10": 1, "range_over_the_functionals": [1, 4]}, "300 °C": {"r²SCAN+rVV10": 5, "range_over_the_functionals": [5, 7]}}, "in_r²SCAN+rVV10": {"geometry": {"about": "A bond here is a distance within 0.4 Å of the sum of two covalent radii, or 0.3 Å with H.", "binding": "Its O is bonded to 1 Ti of the surface.", "bonds_to_the_surface": {"adsorbate O (which had bonds to 1 C and 1 H) to surface Ti (which had bonds to 5 O)": {"ang": [2.2], "bond_index_ICOBI": [0.27]}}, "height_of_its_lowest_O_over_the_outermost_O_ang": 1.21, "its_most_changed_bonds_free_and_adsorbed_ang": {"C–O": [[1.42, 1.438]], "O–H": [[0.96, 0.97]], "C–H": [[1.095, 1.087], [1.095, 1.09], [1.088, 1.091]]}, "angles_free_and_adsorbed_deg": {"at its bonded O": [[108.1], [110.1]]}, "largest_move_in_the_slab_but_for_H_ang": {"Ti": 0.14}, "shortest_distance_to_its_periodic_images_ang": 8.51}, "parts_of_the_energy_eV": {"straining_the_slab": 0.2, "straining_the_adsorbate": 0.02, "joining_the_two_in_those_shapes": -1.4}, "rVV10's_term_within_the_whole_eV": -0.2, "bader_charges_e": {"net_on_the_adsorbate's_atoms": 0.06, "at_its_closest_bonds_before_and_after": {"adsorbate O (which had bonds to 1 C and 1 H)": [-1.11, -1.17], "surface Ti (which had bonds to 5 O)": [2.29, 2.34]}}, "dipole_of_the_free_adsorbate_debye": 1.6, "shift_of_the_vacuum_level_on_adsorption_eV": -0.62, "vibrations": {"about": "Harmonic and unscaled. The slab is fixed but for atoms bonded to the adsorbate (unless 6.5 or more times as heavy as their partner), so some modes are partly the slab's. The zero-point change is with all of it fixed. The adsorbed list has only modes with over 12% of their kinetic energy on the adsorbate. Modes against the surface are rough, and those under 100 cm⁻¹ aren't listed.", "free_per_cm": [3829, 3113, 3035, 2982, 1507, 1494, 1472, 1373, 1172, 1082, 1041, 301], "adsorbed_per_cm": [3669, 3144, 3109, 3027, 1505, 1488, 1466, 1387, 1178, 1118, 1020, 545, 342, 276, 192, 186, 143], "change_of_zero_point_energy_on_adsorption_eV": 0.08}, "structure": {"about": "In Å, from the slab's nearest atom, with z along the outward normal.", "cell_ang": [[11.325, 0.0, 0.0], [0.0, 10.247, 0.0], [0.0, 0.0, 30.0]], "adsorbate": ["C 1.00 -0.97 2.90", "O -0.08 -1.02 1.95", "H 1.36 0.05 2.90", "H 0.62 -1.23 3.89", "H 1.79 -1.66 2.61", "H -0.40 -1.93 1.86"], "nearest_atoms_of_the_slab": ["Ti 0.00 0.00 0.00", "O -1.81 -3.46 0.71", "O 1.86 -3.48 0.71", "O 0.01 -1.92 -0.75", "O -1.91 -0.48 0.03", "O 1.92 -0.48 0.05", "O 0.03 1.64 0.79", "Ti -1.88 -2.31 -0.75", "Ti 1.89 -2.31 -0.73", "O 3.77 1.61 0.73", "Ti 3.79 0.01 -0.15", "O 3.79 -1.94 -0.71"]}}, "orbital_levels_from_the_vacuum_eV": {"about": "A thin slab's edges differ from a thick crystal's, and may be those of either face. An empty level within 1.2 eV of the vacuum is left out.", "r²SCAN+rVV10": {"clean_slab_over_the_whole_zone": {"highest_filled": -7.73, "lowest_empty": -4.96}, "free_adsorbate": {"highest_filled": -6.6}, "clean_slab_on_the_mesh": {"highest_filled": -7.85, "lowest_empty": -4.96}, "with_the_adsorbate_on_the_mesh": {"highest_filled": -7.23, "lowest_empty": -4.35, "shares_of_those_on_the_adsorbate": [0.01, 0.0]}}, "HSE06": {"clean_slab_over_the_whole_zone": {"highest_filled": -8.46, "lowest_empty": -4.55}, "free_adsorbate": {"highest_filled": -7.58}, "clean_slab_on_the_mesh": {"highest_filled": -8.58, "lowest_empty": -4.55}, "with_the_adsorbate_on_the_mesh": {"highest_filled": -7.96, "lowest_empty": -3.94, "shares_of_those_on_the_adsorbate": [0.0, 0.0]}}}, "runs_below": "They are those on the slab with its adsorbate, and any that ran out of memory. The references' had like inputs, and are left out with their warnings. The first steps were stopped after six on purpose, which the DFT code can call a failure.", "run_times": ["search for poses with the learned potential PET-MAD-S 1.6.0 and D3 (150 atoms): 1,457 s on 16 vCPUs (AMD EPYC).", "r²SCAN+rVV10 first steps from several poses in the DFT code, 3 runs (150 atoms): 202 to 419 s each on 8 vCPUs (AMD EPYC).", "r²SCAN+rVV10 relaxation, 3 runs (150 atoms): 65 to 156 s each on 8 vCPUs (AMD EPYC).", "r²SCAN+rVV10 forces at displaced structures, for vibrations, in the DFT code (150 atoms): 1,826 s on 8 vCPUs (AMD EPYC).", "r²SCAN+rVV10 single point (150 atoms): 474 s on 8 vCPUs (AMD EPYC).", "rev-vdW-DF2 and RPBE single points (150 atoms): 68 s on 8 vCPUs (AMD EPYC).", "HSE06 single point (150 atoms): 16 s on one H200.", "ωB97M-V single point (150 atoms): 27 s on one H200."]}